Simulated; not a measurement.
{"formula": "HfZrGe2O8", "space_group": "I-4m2", "property": "band gap", "method": {"name": "HSE06, without phonons or spin–orbit coupling, but for the values that name the coupling", "program": "dft"}, "notes": ["The change that spin–orbit coupling makes to the gap is from HSE06 made self-consistent with it."], "structure": {"cell": {"a": 6.692, "c": 6.266}, "sites": [["Hf", "2a", 0, 0, 0], ["Zr", "2c", 0, 0.5, 0.25], ["Ge", "2b", 0, 0, 0.5], ["Ge", "2d", 0, 0.5, 0.75], ["O", "8i", 0.1867, 0, 0.6937], ["O", "8i", 0.3117, 0, 0.0579]], "relaxed_in": "r²SCAN", "starting_structure": "a calculated one from the Alexandria database"}, "values": {"band_gap_eV": 6.29, "gap_type": "direct", "valence_top_at": "Γ", "conduction_bottom_at": "Γ", "least_direct_gap_eV": 6.29, "band_gap_with_spin_orbit_eV": 6.29, "least_direct_gap_with_spin_orbit_eV": 6.29}, "ground_state": {"method": "r²SCAN", "program": "dft", "energy_above_hull_meV_per_atom": 21, "band_gap_eV": 5.1, "band_gap_with_spin_orbit_eV": 5.1, "magnetic_order": "none"}, "notes_on_the_results": {"on_the_method": {"known_error": "In our tests on 19 crystals other than halides to which it gave over 6 eV, HSE06 missed the measured gap, mostly an edge of absorption, by 0.65 eV on average, and was usually too narrow."}}, "run_times": {"this_property": ["HSE06 single point (12 atoms, 32 k-points): 10 s on 16 vCPUs (AMD EPYC).", "HSE06 single point with band energies (12 atoms, 3×3×3 k-mesh, bands at 1 k-point): 13 s on 16 vCPUs (AMD EPYC).", "HSE06+SOC single point with band energies (12 atoms, 3×3×3 k-mesh, bands at 1 k-point): 77 s on 16 vCPUs (AMD EPYC).", "Together these used 27 vCPU-minutes."]}}